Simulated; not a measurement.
{"formula": "Ac(SH)S", "space_group": "P2_1/c", "property": "Bader charges", "method": {"name": "r²SCAN+rVV10, with Bader's analysis of the density", "program": "our DFT code", "known_error": "In our tests on over 100 crystals, our DFT code's and VASP's mean charges of an element differed by 0.01 e in the median, and by about 0.3 e at most, in perchlorates, where our DFT code's match a calculation with all the electrons."}, "notes": ["Sites are numbered by element in the order of the structure's list, and are given only where an element's atoms differ by 0.05 e or more.", "A Bader charge is not an oxidation state: in a salt it's usually smaller, and in an alloy it also counts how the atoms share the space.", "Our own script averages the atoms' charges, and gives any maximum of the density on a bond between two like atoms of a non-metal or metalloid to those atoms.", "The values leave out spin–orbit coupling.", "The remaining notes are on the crystal's structure and ground state.", "The gap in r²SCAN+rVV10 is typically 20 to 30% too narrow, by our tests."], "structure": {"cell": {"a": 7.371, "b": 9.446, "c": 5.864, "beta": 102.28}, "sites": [["Ac", "4e", 0.2168, 0.091, 0.3014], ["H", "4e", 0.3428, 0.726, 0.8584], ["S", "4e", 0.0924, 0.1095, 0.7715], ["S", "4e", 0.4741, 0.6562, 0.7732]], "relaxed_in": "r²SCAN+rVV10", "starting_structure": "a calculated one from the Alexandria database"}, "values": {"mean_charges_e": {"Ac": 2.1, "H": -0.03, "S": -1.04}, "charges_of_unlike_sites_e": {"S1": -1.37, "S2": -0.7}, "mean_basin_volumes_Å3": {"Ac": 25.5, "H": 7.7, "S": 33.3}}, "ground_state": {"method": "r²SCAN+rVV10", "program": "our DFT code", "energy_above_hull_meV_per_atom": 89, "magnetic_order": "none"}, "run_times": {"this_property": ["Our DFT code, r²SCAN+rVV10 single point with Bader charges (16 atoms, 96 k-points): 26 s on 16 vCPUs (Intel Xeon)."]}}